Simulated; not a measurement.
{"formula": "Cs(O2)4", "space_group": "C2/m", "property": "Bader charges", "method": {"name": "r²SCAN, with Bader's analysis of the density", "program": "our DFT code", "known_error": "In our tests on over 100 crystals, our DFT code's and VASP's mean charges of an element differed by 0.01 e in the median, and by about 0.3 e at most, in perchlorates, where our DFT code's match a calculation with all the electrons."}, "notes": ["A Bader charge is not an oxidation state: in a salt it's usually smaller, and in an alloy it also counts how the atoms share the space.", "Our own script averages the atoms' charges, and gives any maximum of the density on a bond between two like atoms of a non-metal or metalloid to those atoms.", "Electrons between the atoms, as in an electride, count as an atom's unless the density has a maximum there.", "The remaining notes are on the crystal's structure and ground state.", "r²SCAN can give a metal moments that are too large, or that the real one lacks, and can choose the wrong order."], "caution": "The crystal's structure or ground state is in some doubt; see the notes after the results.", "structure": {"cell": {"a": 8.828, "b": 6.912, "c": 5.983, "beta": 124.32}, "sites": [["Cs", "2a", 0, 0, 0], ["O", "8j", 0.046, 0.4112, 0.7703], ["O", "8j", 0.2021, 0.0896, 0.662]], "relaxed_in": "r²SCAN", "starting_structure": "a guess, made by putting other elements into another crystal's structure, and relaxing or resizing it with learned potentials"}, "values": {"mean_charges_e": {"Cs": 0.95, "O": -0.12}, "mean_basin_volumes_Å3": {"Cs": 36.0, "O": 14.3}}, "ground_state": {"method": "r²SCAN", "program": "our DFT code", "energy_above_hull_meV_per_atom": 0, "magnetic_order": "antiferromagnetic", "kind_of_order_is_decided_in_this_method": false}, "notes_on_the_results": {"notes": ["The remaining notes are on the crystal's structure and ground state.", "The crystal's relaxation began in space group C2 with 9 atoms in the primitive cell, and ended within 0.03 Å of the higher symmetry of space group C2/m.", "The magnetic order is undecided, since the lowest states are too close to rank with confidence.", "The crystal's O₂ or O₃ groups have unpaired electrons, which r²SCAN spreads into a band. The superoxides of K, Rb and Cs are really insulators (Kováčik et al., 2012, arXiv:1206.1423), and this crystal may well be one too."]}, "run_times": {"this_property": ["Our DFT code, r²SCAN single point with Bader charges (18 atoms, 300 k-points, spin-polarised): 2.6 min on 16 vCPUs (AMD EPYC)."]}}